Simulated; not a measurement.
{"formula": "NbCoPt6", "space_group": "C2/m", "property": "plasma frequency and Fermi velocity", "method": {"name": "r²SCAN", "program": "The DFT code and BoltzTraP2 26.3.1", "known_error": "In our tests on 28 metals, its plasma frequencies missed the measured ones by 13% in the median and were mostly too high, most of all in the magnets Fe and FeSn, at 1.7 and 2.6 times the measured."}, "notes": ["BoltzTraP2 interpolated the bands from 3727 irreducible k-points. The sums over the Fermi surface are at 300 K, without spin–orbit coupling. The plasma frequency is Drude's, unscreened. All electrons are taken to have one mean free path λ, which isn't calculated. Correlations that make electrons heavier are left out.", "These are the figures of the magnetic order that is given, and can change much with that order.", "The remaining notes are on the crystal's structure and ground state.", "r²SCAN puts the magnetic metals Cr, Fe and Co too low in energy beside many of their compounds, so one that has been made can seem unstable, most of all where that element is among its competing phases.", "r²SCAN can give a metal moments that are too large, or that the real one lacks, and can choose the wrong order."], "structure": {"cell": {"a": 8.848, "b": 3.898, "c": 7.824, "beta": 116.32}, "sites": [["Nb", "2a", 0, 0, 0], ["Co", "2c", 0, 0, 0.5], ["Pt", "4i", 0.2495, 0, 0.8728], ["Pt", "4i", 0.2517, 0, 0.3779], ["Pt", "4i", 0.499, 0, 0.7503]], "relaxed_in": "r²SCAN", "starting_structure": "a calculated one from the Alexandria database"}, "values": {"plasma_frequency_eV": 3.41, "rms_fermi_velocity_1e5_m_per_s": 3.2, "resistivity_times_mean_free_path_1e-16_ohm_m2": 15.7, "lowest_plasma_frequency_eV": 3.31, "highest_plasma_frequency_eV": 3.56, "resistivity_times_mean_free_path_along_best_axis_1e-16_ohm_m2": 14.6, "resistivity_times_mean_free_path_along_worst_axis_1e-16_ohm_m2": 17.3, "spin_polarisation_of_current_percent": 8}, "ground_state": {"method": "r²SCAN", "program": "dft", "energy_above_hull_meV_per_atom": 28, "magnetic_order": "ferromagnetic"}, "notes_on_the_results": {"notes": ["The plasma frequency is 3.56 eV at 11° from a, 3.36 along b and 3.31 at 11° from the normal to the ab plane, with a root mean square of 3.41.", "The resistivity times λ is 14.6 × 10⁻¹⁶ Ω m² along a, 15.5 along b and 17.3 normal to the ab plane, with a harmonic mean of 15.7.", "The mean plasma frequency is 2.50 eV for the majority spin and 2.32 eV for the minority spin, which add in squares. In these sums the two spins have 0.36 and 0.30 states per eV and atom, with root-mean-square velocities of 3.17 and 3.23 × 10⁵ m/s. With one relaxation time, the current's spin polarisation is 8%, in favour of the majority spin."]}, "run_times": {"this_property": ["r²SCAN single point with band energies, 15 runs (8 atoms, 800 k-points, spin-polarised): from 20 s (bands at 163 k-points) to 76 s (bands at 320 k-points) on 16 vCPUs, summing to 8.9 min.", "BoltzTraP2, band interpolation and Boltzmann transport, 3 runs (8 atoms): from 7 s (13 bands, 163 irreducible k-points) to 19 s (14 bands, 1,363 irreducible k-points) on 4 vCPUs (AMD EPYC), summing to 37 s.", "BoltzTraP2, band interpolation and Boltzmann transport (8 atoms, 14 bands, 3,727 irreducible k-points): 36 s on 32 vCPUs (Intel Xeon).", "Together these used 2.7 vCPU-hours."]}}